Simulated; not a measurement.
{"formula": "BaMnSb2", "space_group": "I4/mmm", "property": "vacancy", "of": {"defect": "Mn vacancy", "charge": 0}, "method": {"name": "r²SCAN+rVV10 supercell, relaxed in a fixed cell", "program": "dft", "known_error": "In 25 pure metals the vacancy's energy was 0.3 eV from the measured one on average and up to 1.1 eV off; no alloy or metallic compound was checked, and of magnetic compounds only two oxides, whose O vacancies were 0.3 and 0.9 eV too high."}, "notes": ["The values leave out spin–orbit coupling.", "The remaining notes are on the crystal's structure and ground state.", "A real form can lie above another if it is made at high pressure or temperature. DFT can also misrank two forms, as r²SCAN puts rutile above anatase, and hcp Co above bcc.", "r²SCAN+rVV10 can give a metal moments that are too large, or that the real one lacks, and can choose the wrong order."], "caution": "The crystal's structure or ground state is in some doubt; see the notes after the results.", "values": {"formation_energy_with_its_atom_put_in_its_element_eV": null, "element_as": null, "change_of_net_moment_muB": null}, "structure": {"cell": {"a": 4.45, "c": 24.532}, "sites": [["Ba", "4e", 0, 0, 0.1131], ["Mn", "4d", 0, 0.5, 0.25], ["Sb", "4c", 0, 0.5, 0], ["Sb", "4e", 0, 0, 0.3163]], "relaxed_in": "r²SCAN+rVV10", "starting_structure": "a calculated one from the Materials Project"}, "ground_state": {"method": "r²SCAN+rVV10", "program": "dft", "energy_above_hull_meV_per_atom": 10, "magnetic_order": "antiferromagnetic"}, "notes_on_the_results": {"notes": ["Its energy isn't settled. The crystal itself has a lower form, into which the defect lets it relax. With the atom put back, the supercell of 80 atoms relaxes to 7 meV per atom under the crystal, or 0.58 eV in all. There Sb has moved furthest, by 0.25 Å, and to within 0.1 Å the space group is Pmmn. In a metal, so small a gain may come from the sampling of k-points. In a supercell of 80 atoms that repeats every 10.0 Å, the calculation gave 2.29 eV for the vacancy, against antiferromagnetic δ-Mn (space group Im-3m, lower in r²SCAN+rVV10 than its usual form). The vacancy is set against the supercell relaxed without it, which lies 0.58 eV under the undistorted crystal. The cell's net moment changed by 4.54 μB. A lone vacancy's energy in this crystal may be very different, so nothing here counts as a value. A learned potential (PET-OMat) finds the crystal itself ready to distort, as DFT does, so DFT started from the undistorted crystal. Other minima weren't looked for, and one may be lower.", "The remaining notes are on the crystal's structure and ground state.", "The crystal lies 10 meV per atom above another structure of this formula, one from our own calculations in space group Imm2.", "The ground state's bands, in r²SCAN+rVV10, touch or overlap only slightly, and that functional can close a real gap."]}, "run_times": {"this_property": ["The learned potential PET-OMat, relaxations of a supercell with a vacancy (79 atoms, 1 defect position): 43 s on 16 vCPUs (Intel Xeon).", "r²SCAN+rVV10 relaxation in a fixed cell, 2 runs (9 k-points, spin-polarised): 4.0 min (79 atoms, 5 steps) and 5.2 min (80 atoms, 8 steps) on 16 vCPUs (AMD EPYC).", "r²SCAN+rVV10 single point (16 atoms, 300 k-points, spin-polarised): 2.4 min on 16 vCPUs (AMD EPYC).", "r²SCAN+rVV10 single point (16 atoms, 45 k-points, spin-polarised): 34 s on 4 vCPUs (AMD EPYC).", "r²SCAN+rVV10 single point, 2 runs (60 k-points, spin-polarised): 7.2 min (80 atoms) and 8.7 min (79 atoms) on 32 vCPUs (Intel Xeon).", "Together these used 12 vCPU-hours.", "Its runs, timed or not, include those on the perfect crystal, but not any shared ones behind its element's energy."]}}